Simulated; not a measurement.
{"formula": "Li2In2SiSe6", "space_group": "Cc", "property": "point defect", "of": {"defect": "Sn on In's site", "site": ["In", "4a", 0.0222, 0.4035, 0.3127]}, "method": {"name": "DD-RSH-CAM supercell at one k-point, with the atoms held where r²SCAN+rVV10 left them after a search in PBEsol, and corrected for its size", "program": "VASP 6.6.1, with our DFT code for the band gap and the permittivities, and pydefect 0.10.1 for the correction", "known_error": "Seventeen donors' levels were 0.19 eV from measured ones on average, but the six deeper than 0.1 eV were 0.4 off and the worst 1.7."}, "notes": ["Charges from +1 to −1 were calculated, in a supercell of 66 atoms whose images lie 12.6 Å apart. There, at one mean-value k-point, away from Γ, VASP relaxed twelve defect structures with PBEsol, and then, with r²SCAN+rVV10, the best at each charge that the defect held. A relaxation stops, often at its first step in the second functional, once it is predicted to gain under 4 meV more in the first or 8 meV in the second, and that gain is counted. One that runs out of steps may have up to 50 meV left. The size correction (after Kumagai and Oba) uses a static permittivity of 8.8 to 10.7 by axis. Of two sites it is on the one that is lowest at a charge of +1, by 0.01 eV in PBEsol. Its other charges were started only there, and on another site its levels may differ.", "Only the nearest neighbours are listed, so longer bonds may be left out.", "The remaining notes are on the crystal's structure and ground state.", "The gap in r²SCAN+rVV10 is typically 20 to 30% too narrow, by our tests."], "caution": "Some of these results are doubtful; see the notes after them.", "values": {"host_band_gap_eV": 3.0, "stable_charges": [1, 0, -1], "transition_levels": [{"charges": "+1/0", "above_valence_band_eV": 2.09, "below_conduction_band_eV": 0.91}, {"charges": "0/-1", "above_valence_band_eV": 2.21, "below_conduction_band_eV": 0.78}]}, "structure": {"cell": {"a": 12.67, "b": 7.368, "c": 12.614, "beta": 109.92}, "sites": [["Li", "4a", 0, 0.1016, 0], ["Li", "4a", 0.2102, 0.3007, 0.6654], ["In", "4a", 0.0222, 0.4035, 0.3127], ["In", "4a", 0.3441, 0.0674, 0.0095], ["Si", "4a", 0.2749, 0.2328, 0.2516], ["Se", "4a", 0.0178, 0.2544, 0.4978], ["Se", "4a", 0.1979, 0.2638, 0.0627], ["Se", "4a", 0.2044, 0.0191, 0.8029], ["Se", "4a", 0.2305, 0.4795, 0.335], ["Se", "4a", 0.3959, 0.2364, 0.6222], ["Se", "4a", 0.4635, 0.2485, 0.3021]], "relaxed_in": "r²SCAN+rVV10", "starting_structure": "a measured one from the Crystallography Open Database"}, "ground_state": {"method": "r²SCAN+rVV10", "program": "our DFT code", "energy_above_hull_meV_per_atom": 0, "magnetic_order": "none"}, "notes_on_the_results": {"notes": ["VASP then ran DD-RSH-CAM on three of the defect's structures and on the perfect cell, with the atoms held. Those are the states that were stable in r²SCAN or might become so, and the hybrid hasn't tested any other charge. The valence-band top is the perfect cell's highest level, moved by r²SCAN's step from its k-point to the true top, and the gap of 3.0 eV is DD-RSH-CAM's by our DFT code. DD-RSH-CAM's share of exact exchange falls from 100% at short range to 18% at long range, which is the inverse of the crystal's electronic permittivity, and is half way between at 0.4 Å.", "As the Fermi level rises through the gap, the defect's charge goes from +1 to 0, then −1. (+1/0) lies 2.09 eV above the valence-band top and 0.91 eV below the conduction-band bottom. (0/−1) lies 2.21 eV above the valence-band top and 0.78 eV below the conduction-band bottom.", "Counting from the valence-band top, the study from r²SCAN+rVV10's energies, in HSE06's gap of 2.5 eV, has (+1/0) at 1.57 eV; (0/−1) at 1.82 eV. That puts (+1/0) 0.89 eV and (0/−1) 0.63 eV below HSE06's conduction-band bottom.", "At a charge of +1, it has 4 Se at 2.57 Å, where In had 4 Se at 2.60 to 2.64 Å. At a charge of 0, with one unpaired electron and 89% of the atoms' spin on one Sn and three Se, it has 4 Se at 2.72 to 2.74 Å, where In had 4 Se at 2.60 to 2.64 Å. At a charge of −1, it has 5 Se at 2.84 to 3.45 Å, where In had 4 Se at 2.60 to 2.64 Å, and lies 0.5 Å off the site.", "The charge 0 is stable by only 0.06 eV, which is within this method's error, so it may not be stable at all."]}, "run_times": {"this_property": ["Our DFT code, r²SCAN DFPT permittivity and Born charges with their ground state (22 atoms, 30 k-points, further k-points of its own for the field's response): 79 s on 16 vCPUs (AMD EPYC).", "Our DFT code, RPA@r²SCAN dielectric matrix at one q-point with its ground state (22 atoms, 3 k-points, 2,309 empty bands, 100 eV screening cutoff): 2.0 min on 16 vCPUs (AMD EPYC).", "Our DFT code, DD-RSH-CAM single point (22 atoms, 24 k-points): 2.0 min on 32 vCPUs (AMD EPYC).", "Our DFT code, r²SCAN single point (22 atoms, 24 k-points): 23 s on 4 vCPUs (AMD EPYC).", "Our DFT code, r²SCAN single point (22 atoms, 75 k-points): 15 s on 16 vCPUs (AMD EPYC).", "Our DFT code, r²SCAN single point with band energies (22 atoms, 24 k-points, bands at 54 k-points): 36 s on 16 vCPUs (Intel Xeon).", "Our DFT code, r²SCAN single point with band energies (22 atoms, 24 k-points, bands at 5 k-points): 22 s on 4 vCPUs (AMD EPYC).", "Our DFT code, HSE06 single point (22 atoms, 24 k-points): 2.8 min on 32 vCPUs (Intel Xeon).", "Our DFT code, r²SCAN single point with band energies (22 atoms, 32 k-points, bands at 4 k-points): 57 s on 4 vCPUs (Intel Xeon).", "Our DFT code, r²SCAN DFPT Γ-point phonons, permittivity and Born charges with their ground state (22 atoms, 30 k-points, further k-points of its own for the field's response): 7.0 min on 16 vCPUs (Intel Xeon).", "pydefect, finite-size charge corrections, 13 runs: 2 to 3 s each on 4 vCPUs (Intel Xeon), summing to 27 s.", "Its runs, timed or not, include those on the perfect crystal, and the semilocal search for the defect's structures."]}}